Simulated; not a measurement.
{"title": "Infrared bands before and after a step. Si₂H₆(g) → Si₂H₅* + H*, at the two atoms of one dimer (bare Si and bare Si) on Si(001)-2×1", "sort": "dissociative adsorption", "process": "epitaxy on Si from the vapour, or its doping, pretreatment or contamination", "equation": "Si₂H₆(g) → Si₂H₅* + H*", "surface": "Si(001)-2×1: rows of dimers, eight to a cell. It is clean. The site is the two atoms of one dimer (Si and Si), which are bare. In the equation, * marks a group on the surface.", "molecules": ["disilane"], "series": [{"series": "dissociative adsorption, as the reaction changes (crystal: Si; face: (001)-2×1; cover of the other sites: none; at the two atoms of one dimer (bare Si and bare Si))", "what_changes": "the reaction", "here": "Si₂H₆(g) → Si₂H₅* + H*"}, {"series": "dissociative adsorption, as the crystal changes (reaction: Si₂H₆(g) → Si₂H₅* + H*; face: (001)-2×1; cover of the other sites: none; site: the two atoms of one dimer)", "what_changes": "the crystal", "here": "Si, at the two atoms of one dimer (bare Si and bare Si)"}, {"series": "dissociative adsorption, as the crystal changes (reaction: Si₂H₆(g) → Si₂H₅* + H*; face: (001)-2×1; cover of the other sites: none; strain: that of growth on Si; at the two atoms of one dimer (bare Si and bare Si))", "what_changes": "the crystal", "here": "Si"}, {"series": "dissociative adsorption, as the face changes (reaction: Si₂H₆(g) → Si₂H₅* + H*; crystal: Si; cover of the other sites: none)", "what_changes": "the face", "here": "(001)-2×1, at the two atoms of one dimer (bare Si and bare Si)"}, {"series": "dissociative adsorption, as the cover of the other sites changes (reaction: Si₂H₆(g) → Si₂H₅* + H*; crystal: Si; face: (001)-2×1; at the two atoms of one dimer (bare Si and bare Si))", "what_changes": "the cover of the other sites", "here": "none"}, {"series": "dissociative adsorption, as the site changes (reaction: Si₂H₆(g) → Si₂H₅* + H*; crystal: Si; face: (001)-2×1; cover of the other sites: none)", "what_changes": "the site", "here": "at the two atoms of one dimer (bare Si and bare Si)"}, {"series": "dissociative adsorption, as the site's atoms change (reaction: Si₂H₆(g) → Si₂H₅* + H*; crystal: Si; face: (001)-2×1; cover of the other sites: none; site: the two atoms of one dimer)", "what_changes": "the site's atoms", "here": "at the two atoms of one dimer (bare Si and bare Si)"}, {"series": "dissociative adsorption, as the strain changes (reaction: Si₂H₆(g) → Si₂H₅* + H*; crystal: Si; face: (001)-2×1; cover of the other sites: none; at the two atoms of one dimer (bare Si and bare Si))", "what_changes": "the strain", "here": "none"}, {"series": "dissociative adsorption, as the top layers change (reaction: Si₂H₆(g) → Si₂H₅* + H*; crystal: Si; face: (001)-2×1; cover of the other sites: none; site: the two atoms of one dimer)", "what_changes": "the top layers", "here": "the crystal's own, at the two atoms of one dimer (bare Si and bare Si)"}, {"series": "dissociative adsorption, as a guest atom changes (reaction: Si₂H₆(g) → Si₂H₅* + H*; crystal: Si; face: (001)-2×1; cover of the other sites: none; at the two atoms of one dimer (bare Si and bare Si))", "what_changes": "a guest atom", "here": "none"}], "method": {"structures": "The slab has 7 atomic layers, and was built at the bulk's r²SCAN+rVV10 lattice constants. Its lowest two layers are held, as is the underside's ending of H. The top's reconstruction and cover were chosen, and weren't tested against others. A learned potential (or in a few steps a rule) proposed the step's product, and r²SCAN+rVV10 in our DFT code relaxed it and the surface before the step. Lower forms may exist. The periodic cell is 15.37 by 15.37 Å at 90°, with about 10 Å of vacuum along z. For this record each method relaxed all but the 64 held atoms again, in that same cell, by our quasi-Newton optimiser on VASP's forces, to 0.015 eV/Å unless a doubt says otherwise.", "dft": "Plane-wave PAW DFT in VASP 6.6.1, with a cutoff of 520 eV, the single k-point (0.25, 0.25), Gaussian smearing of 0.02 eV, a dipole correction, and no spin unless a note says so. A value is r²SCAN+rVV10's unless it names another method.", "vibrations": "Each method's force constants are from central differences of its forces, at ±0.03 Å, or ±0.015 Å for an H on C, N, O, F or another H. Only the atoms whose positions are listed move: the added and the reacting groups, some other groups whose bond to H the step stretches, shortens or turns, and some of the atoms that hold them. The others are held in place, and atoms that a translation of the slab relates share their constants.", "bands": "A band gathers nearby modes with one assignment, and gives their summed intensity and their mean wavenumber, weighted by the intensities of r²SCAN+rVV10's modes. Another method's modes, and those with every moving H replaced by D, are matched by overlap, and left out where that is poor. Modes under 300 cm⁻¹ aren't given, nor the slab's own, nor most that are dark because like groups move out of phase. A band's coupling is the kinetic energy that the held neighbours would have as free masses, as a share of its own. It's stated from 4%, where the band is less sure, and the band is left out from 8%, or from 30% for a ligand's own motion. Some that are given still lie among the slab's own phonons, and would mix with them.", "assignments": "Our code makes the assignments, by each bond's share of the potential energy and the bends' kinetic energies. Shares are rough for bends, and for bonds in a ring or a bridge, so a name with a share under half is unsure too. “On” lists a group's bonded neighbours, and a dash says nothing of a bond's order. Symmetric and antisymmetric compare a bridge's bonds to like atoms, and otherwise the like bonds of the atom that is named first. A force constant is the Cartesian one between the bond's two atoms, along the bond, and not a valence one.", "intensities": "An intensity is the usual double-harmonic one, per mole of cells, for only the named directions of the field. The normal one is from the slope of the whole cell's dipole, so it includes the slab's screening, and is that for a field in the vacuum. That slope is found from the forces in fields of ±0.1 V/Å. The in-plane one sums both directions, from PBEsol's Born charges by perturbation theory, with no dipole correction. These are rough on so few k-points, and what their sum misses zero by is taken off the slab's own heavy atoms. ", "anharmonicity": "“With anharmonicity” is an estimate for stretches of H, which takes each bond as a Morse oscillator whose exponent is from DFT's forces at ±0.06 Å, with one exponent for all of a carbon's H. It's rough for hydrogen-bonded groups."}, "known_errors": ["Against 31 measured bands of groups on semiconductors, r²SCAN+rVV10's wavenumbers (with anharmonicity for stretches of H, and otherwise harmonic) are a median 0.6% off, or 12 cm⁻¹, with 12 too high. 30 are within 6%, and the worst is 7% off. Of 23 differences of 20 cm⁻¹ or more between like bands, 23 have the right sign, and their median error is 30%. That passed our marks, which were a median of 2.5%, nine in ten within 6%, four signs in five, and differences to 50%.", "Intensities weren't checked on surfaces. In 21 measured bands of 8 small gases, r²SCAN+rVV10's are a median 18% off, and lie between 0.7 and 1.6 times the measured ones, which are themselves unsure by 10 to 20%.", "On 10 structures, letting one more shell of atoms move moved the bands above 1200 cm⁻¹ by a median of under 0.1% (at most 0.9%), and moved or split the lower ones by a median 0.7% (at most 7.4%). The former's intensities of over 10 km/mol changed by a median of under 1% (at most 87%).", "On 10 structures, a cutoff of 800 eV with finer grids (or on a metal a finer k-mesh and semicore shells) moved the bands above 1200 cm⁻¹ by a median 0.4% (at most 0.9%), and moved or split the lower ones by a median 0.2% (at most 2.1%). The former's intensities of over 10 km/mol changed by a median 3% (at most 25%).", "Wavenumbers are unscaled, and are for this one structure at rest, with its periodic images moving in phase. Overtones, Fermi resonances, line widths, temperature, other conformers and sites, and coupling to groups that are held are all left out."], "after_the_step": {"moving_atoms": "Si₄H₆", "modes_given": "18 of 30", "bands": [{"assignment": "antisymmetric Si–H stretch of SiH₂ on Si", "at": "Si145", "modes": 1, "harmonic_per_cm": {"r²SCAN+rVV10": 2217, "rev-vdW-DF2": 2146, "PBEsol": 2134}, "with_anharmonicity_per_cm": 2139, "harmonic_with_D_per_cm": 1602, "normal_intensity_km_per_mol": {"r²SCAN+rVV10": 39, "rev-vdW-DF2": 42, "PBEsol": 14}, "in_plane_intensity_km_per_mol": {"PBEsol": 37}, "bond_Å": {"r²SCAN+rVV10": 1.485, "rev-vdW-DF2": 1.496, "PBEsol": 1.502}, "force_constant_eV_per_Å2": 16.8}, {"assignment": "symmetric Si–H stretch of SiH₂ on Si", "at": "Si145", "modes": 1, "harmonic_per_cm": {"r²SCAN+rVV10": 2187, "rev-vdW-DF2": 2112, "PBEsol": 2081}, "with_anharmonicity_per_cm": 2104, "harmonic_with_D_per_cm": 1566, "normal_intensity_km_per_mol": {"r²SCAN+rVV10": 4.6, "rev-vdW-DF2": 4.3, "PBEsol": 0.1}, "in_plane_intensity_km_per_mol": {"PBEsol": 8.5}, "bond_Å": {"r²SCAN+rVV10": 1.484, "rev-vdW-DF2": 1.496, "PBEsol": 1.504}, "force_constant_eV_per_Å2": 16.7}, {"assignment": "Si–H stretch of SiH₂ on two Si", "at": "Si146", "modes": 2, "harmonic_per_cm": {"r²SCAN+rVV10": 2182, "rev-vdW-DF2": 2110, "PBEsol": 2121}, "range_per_cm": [2174, 2205], "by_field_per_cm": {"normal": 2189, "in_plane": 2181}, "with_anharmonicity_per_cm": 2103, "harmonic_with_D_per_cm": 1567, "normal_intensity_km_per_mol": {"r²SCAN+rVV10": 12, "rev-vdW-DF2": 12, "PBEsol": 33}, "in_plane_intensity_km_per_mol": {"PBEsol": 84}, "bond_Å": {"r²SCAN+rVV10": 1.488, "rev-vdW-DF2": 1.5, "PBEsol": 1.502}, "force_constant_eV_per_Å2": 16.5}, {"assignment": "Si–H stretch of SiH on three Si", "at": "Si12", "modes": 1, "harmonic_per_cm": {"r²SCAN+rVV10": 2152, "rev-vdW-DF2": 2073, "PBEsol": 2086}, "with_anharmonicity_per_cm": 2071, "harmonic_with_D_per_cm": 1548, "normal_intensity_km_per_mol": {"r²SCAN+rVV10": 9.3, "rev-vdW-DF2": 9.4, "PBEsol": 7.6}, "in_plane_intensity_km_per_mol": {"PBEsol": 9.1}, "bond_Å": {"r²SCAN+rVV10": 1.493, "rev-vdW-DF2": 1.507, "PBEsol": 1.508}, "force_constant_eV_per_Å2": 16.0}, {"assignment": "antisymmetric stretch of H on two Si", "at": "H152", "modes": 1, "harmonic_per_cm": {"r²SCAN+rVV10": 1786, "rev-vdW-DF2": 1731, "PBEsol": 1724}, "harmonic_with_D_per_cm": 1278, "normal_intensity_km_per_mol": {"r²SCAN+rVV10": 100, "rev-vdW-DF2": 86, "PBEsol": 69}, "in_plane_intensity_km_per_mol": {"PBEsol": 830}}, {"assignment": "symmetric stretch of H on two Si", "at": "H152", "share_percent": 71, "modes": 1, "harmonic_per_cm": {"r²SCAN+rVV10": 1003, "rev-vdW-DF2": 945, "PBEsol": 983}, "harmonic_with_D_per_cm": 720, "normal_intensity_km_per_mol": {"r²SCAN+rVV10": 13, "rev-vdW-DF2": 12, "PBEsol": 12}, "in_plane_intensity_km_per_mol": {"PBEsol": 42}}, {"assignment": "scissor of SiH₂ on two Si", "at": "Si146", "share_percent": 72, "mixed_with": "scissor of SiH₂ on Si (26%)", "modes": 1, "harmonic_per_cm": {"r²SCAN+rVV10": 912, "rev-vdW-DF2": 881, "PBEsol": 861}, "harmonic_with_D_per_cm": 663, "normal_intensity_km_per_mol": {"r²SCAN+rVV10": 47, "rev-vdW-DF2": 43, "PBEsol": 40}, "in_plane_intensity_km_per_mol": {"PBEsol": 83}}, {"assignment": "scissor of SiH₂ on Si", "at": "Si145", "share_percent": 70, "mixed_with": "scissor of SiH₂ on two Si (27%)", "modes": 1, "harmonic_per_cm": {"r²SCAN+rVV10": 896, "rev-vdW-DF2": 866, "PBEsol": 844}, "harmonic_with_D_per_cm": 647, "normal_intensity_km_per_mol": {"r²SCAN+rVV10": 0.4, "rev-vdW-DF2": 1.4, "PBEsol": 1.2}, "in_plane_intensity_km_per_mol": {"PBEsol": 170}}, {"assignment": "wag of SiH₂ on Si", "at": "Si145", "share_percent": 48, "mixed_with": "wag of H on two Si (30%)", "modes": 1, "harmonic_per_cm": {"r²SCAN+rVV10": 807, "rev-vdW-DF2": 788, "PBEsol": 756}, "harmonic_with_D_per_cm": 594, "normal_intensity_km_per_mol": {"r²SCAN+rVV10": 24, "rev-vdW-DF2": 21, "PBEsol": 20}, "in_plane_intensity_km_per_mol": {"PBEsol": 230}}, {"assignment": "twist of SiH₂ on two Si", "at": "Si146", "share_percent": 40, "mixed_with": "wag of SiH₂ on two Si (36%)", "modes": 1, "harmonic_per_cm": {"r²SCAN+rVV10": 658, "rev-vdW-DF2": 632, "PBEsol": 619}, "normal_intensity_km_per_mol": {"r²SCAN+rVV10": 0.2, "rev-vdW-DF2": 0.1, "PBEsol": 0.0}, "in_plane_intensity_km_per_mol": {"PBEsol": 150}}, {"assignment": "wag of SiH₂ on two Si", "at": "Si146", "share_percent": 50, "mixed_with": "twist of SiH₂ on two Si (31%)", "modes": 1, "harmonic_per_cm": {"r²SCAN+rVV10": 647, "rev-vdW-DF2": 625, "PBEsol": 606}, "normal_intensity_km_per_mol": {"r²SCAN+rVV10": 1.3, "rev-vdW-DF2": 1.9, "PBEsol": 1.0}, "in_plane_intensity_km_per_mol": {"PBEsol": 330}}, {"assignment": "bend of SiH on three Si", "at": "Si12", "modes": 2, "harmonic_per_cm": {"r²SCAN+rVV10": 619, "rev-vdW-DF2": 593, "PBEsol": 581}, "range_per_cm": [614, 621], "harmonic_with_D_per_cm": 464, "normal_intensity_km_per_mol": {"r²SCAN+rVV10": 0.2, "rev-vdW-DF2": 0.1, "PBEsol": 0.1}, "in_plane_intensity_km_per_mol": {"PBEsol": 530}}, {"assignment": "rock of SiH₂ on Si", "at": "Si145", "share_percent": 44, "mixed_with": "wag of SiH₂ on Si (17%)", "modes": 1, "harmonic_per_cm": {"r²SCAN+rVV10": 523, "rev-vdW-DF2": 495, "PBEsol": 502}, "normal_intensity_km_per_mol": {"r²SCAN+rVV10": 14, "rev-vdW-DF2": 14, "PBEsol": 11}, "in_plane_intensity_km_per_mol": {"PBEsol": 65}}, {"assignment": "rock of SiH₂ on two Si", "at": "Si146", "share_percent": 26, "mixed_with": "wag of H on two Si (21%); motion of the slab's own bonds (15%)", "modes": 1, "harmonic_per_cm": {"r²SCAN+rVV10": 489, "rev-vdW-DF2": 474, "PBEsol": 463}, "normal_intensity_km_per_mol": {"r²SCAN+rVV10": 1.9, "rev-vdW-DF2": 2.1, "PBEsol": 1.5}, "in_plane_intensity_km_per_mol": {"PBEsol": 43}}, {"assignment": "Si–Si stretch of SiH₂ on two Si", "at": "Si146", "share_percent": 55, "mixed_with": "motion of the slab's own bonds (21%); Si–Si stretch of SiH₂ on Si (16%)", "modes": 1, "harmonic_per_cm": {"r²SCAN+rVV10": 460, "rev-vdW-DF2": 445, "PBEsol": 447}, "normal_intensity_km_per_mol": {"r²SCAN+rVV10": 0.0, "rev-vdW-DF2": 0.0, "PBEsol": 0.1}, "in_plane_intensity_km_per_mol": {"PBEsol": 32}, "bond_Å": {"r²SCAN+rVV10": 2.343, "rev-vdW-DF2": 2.352, "PBEsol": 2.344}, "force_constant_eV_per_Å2": 8.6}, {"assignment": "Si–Si stretch of SiH₂ on Si", "at": "Si145", "share_percent": 70, "modes": 1, "harmonic_per_cm": {"r²SCAN+rVV10": 407, "rev-vdW-DF2": 394, "PBEsol": 400}, "normal_intensity_km_per_mol": {"r²SCAN+rVV10": 1.2, "rev-vdW-DF2": 1.2, "PBEsol": 0.8}, "in_plane_intensity_km_per_mol": {"PBEsol": 10}, "bond_Å": {"r²SCAN+rVV10": 2.349, "rev-vdW-DF2": 2.36, "PBEsol": 2.348}, "force_constant_eV_per_Å2": 9.2}], "strongest_left_out_for_their_coupling": ["torsion of SiH₂ on Si"], "agreement": "rev-vdW-DF2's wavenumbers lie a mean 3.6% below r²SCAN+rVV10's, and it agrees on the order of 30 of 30 pairs of bands 20 to 200 cm⁻¹ apart. PBEsol's wavenumbers lie a mean 4.4% below r²SCAN+rVV10's, and it agrees on the order of 29 of 30 pairs of bands 20 to 200 cm⁻¹ apart.", "positions_Å": "Si11 8.47 7.73 13.71; Si12 10.88 7.71 13.70; Si145 6.99 10.47 15.84; Si146 7.53 8.19 15.81; H147 11.35 7.73 15.12; H148 8.39 7.86 16.97; H149 6.21 7.51 15.99; H150 5.76 10.78 15.06; H151 6.93 11.12 17.17; H152 8.09 11.33 15.14"}, "difference_spectrum": {"about": "r²SCAN+rVV10's harmonic spectrum of the moving groups alone, after the step less before, for a field along the normal, with Gaussian lines 20 cm⁻¹ wide at half height. These are its largest peaks above 1070 cm⁻¹ that come from the bands given, each as the km/mol of one line of the same height. A band that only shifts makes a loss beside a gain, though one of the two can be too low or too weak to be listed. Gases aren't included. Nor are any groups that were held, whose intensities can change by as much or more, as an adsorbate screens or turns them.", "peaks": [{"per_cm": 2217, "gain": 42, "mostly": "antisymmetric Si–H stretch of SiH₂ on Si"}, {"per_cm": 2178, "gain": 8.2, "mostly": "Si–H stretch of SiH₂ on two Si"}, {"per_cm": 2152, "gain": 9.5, "mostly": "Si–H stretch of SiH on three Si"}, {"per_cm": 1786, "gain": 100, "mostly": "antisymmetric stretch of H on two Si"}]}, "notes": ["No bands were calculated before the step, where the reacting site has only bare atoms."], "run_times": ["r²SCAN+rVV10 relaxation in VASP, after a rough warm-up in PBEsol (152 atoms): 968 s on 32 vCPUs (AMD EPYC).", "r²SCAN+rVV10 force constants and dipole derivatives by finite differences in VASP, after a rough warm-up in PBEsol, 3 runs (152 atoms): 7,106 to 13,065 s each on 32 vCPUs (AMD EPYC).", "r²SCAN+rVV10 forces in two fields along the normal in VASP, after a rough warm-up in PBEsol (152 atoms): 1,142 s on 32 vCPUs (AMD EPYC).", "rev-vdW-DF2 relaxation in VASP, after a rough warm-up in PBEsol (152 atoms): 2,235 s on 16 vCPUs (AMD EPYC).", "rev-vdW-DF2 force constants and dipole derivatives by finite differences in VASP, after a rough warm-up in PBEsol, 2 runs (152 atoms): 7,147 to 10,564 s each on 16 vCPUs (AMD EPYC).", "rev-vdW-DF2 forces in two fields along the normal in VASP, after a rough warm-up in PBEsol (152 atoms): 1,161 s on 16 vCPUs (AMD EPYC).", "PBEsol relaxation in VASP, after a rough warm-up in PBEsol (152 atoms): 867 s on 16 vCPUs (Intel Xeon).", "PBEsol force constants and dipole derivatives by finite differences in VASP, after a rough warm-up in PBEsol, 2 runs (152 atoms): 3,498 to 3,843 s each on 16 vCPUs (AMD EPYC).", "PBEsol Born charges by perturbation theory in VASP, after a rough warm-up in PBEsol (152 atoms): 1,781 s on 16 vCPUs (Intel Xeon).", "PBEsol forces in two fields along the normal in VASP, after a rough warm-up in PBEsol (152 atoms): 786 s on 16 vCPUs (AMD EPYC)."]}